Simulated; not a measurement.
{"formula": "BN", "space_group": "F-43m", "property": "the elastic constants, and the bulk, shear and Young's moduli", "method": {"name": "small strains, starting from the crystal as relaxed in r²SCAN+rVV10", "program": "our DFT code", "run_in": "r²SCAN+rVV10", "as_run": ["Our DFT code strained the relaxed crystal, in r²SCAN+rVV10."], "in_general": "The cell is strained slightly along each independent direction, its atoms are relaxed, and the elastic constants are read from the stresses, in the ground state's own method and magnetic order. The moduli are Hill's means for a dense polycrystal at 0 K. They say how a perfect crystal gives at first, and nothing of when it yields or breaks. Our DFT code, VASP or ABINIT gives the forces and stresses, and our own scripts fit the constants to them. Outside our DFT code they also relax the atoms, and they correct VASP's stress for its cutoff."}, "notes": ["Our DFT code strained the relaxed crystal, in r²SCAN+rVV10."], "structure": {"cell": {"a": 3.607}, "sites": [["B", "4a", 0, 0, 0], ["N", "4c", 0.25, 0.25, 0.25]], "relaxed_in": "r²SCAN+rVV10", "starting_structure": "a measured one from the Crystallography Open Database"}, "values": {"bulk_modulus_in_GPa": 395, "shear_modulus_in_GPa": 405, "Young's_modulus_in_GPa": 905}, "notes_on_the_results": {"notes": ["Elastic constants in GPa (atoms relaxed under strains of about 1%): C₁₁ = 825, C₁₂ = 179, C₄₄ = 470.", "A polycrystal, by Hill's mean: bulk modulus 395 GPa, shear modulus 405 GPa, Young's modulus 905 GPa, Poisson's ratio 0.12."]}, "run_times": {"this_calculation": ["Our DFT code, r²SCAN+rVV10 relaxation in a fixed cell for the elastic constants, 2 runs (2 atoms, 11×11×11 k-mesh, 3 steps): 7 s each on 4 vCPUs (Intel Xeon)."]}}